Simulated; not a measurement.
{"formula": "Ag2Al2TeSe3", "space_group": "C2", "property": "point defect", "of": {"defect": "Mg on Al's site"}, "method": {"name": "r²SCAN+rVV10 supercell at one k-point, searched from several starting structures in PBEsol, corrected for its size, and set against HSE06's band edges", "program": "VASP 6.6.1, with our DFT code for the band edges and the permittivity, and pydefect 0.10.1 for the correction", "known_error": "Twenty-four acceptors' levels were 0.26 eV from measured ones on average, and mostly too deep; formation energies were 0.5 eV off for Schottky and Frenkel pairs, nearly all in halides, and a like calculation of neutral oxygen vacancies was 0.8 eV off."}, "notes": ["Charges from +1 to −1 were calculated, in a supercell of 48 atoms whose images lie 11.1 Å apart. There, at one mean-value k-point, away from Γ, VASP relaxed eight defect structures with PBEsol, and then, with r²SCAN+rVV10, the best at each charge that the defect held. A relaxation stops, often at its first step in the second functional, once it is predicted to gain under 4 meV more in the first or 8 meV in the second, and that gain is counted. One that runs out of steps may have up to 50 meV left. The size correction (after Kumagai and Oba) uses a static permittivity of 8.4 to 8.9 by axis.", "The remaining notes are on the crystal's structure and ground state.", "r²SCAN+rVV10 puts Cu's and Ag's filled d levels too high, so such a compound's gap is typically 0.6 to 1.1 eV too narrow, and can close."], "caution": "Some of these results are doubtful; see the notes after them.", "structure": {"cell": {"a": 12.573, "b": 6.013, "c": 6.137, "beta": 117.71}, "sites": [["Ag", "4c", 0.133, 0, 0.873], ["Al", "4c", 0.129, 0.5251, 0.3892], ["Te", "2a", 0, 0.2886, 0], ["Se", "2b", 0, 0.7369, 0.5], ["Se", "4c", 0.2495, 0.2697, 0.7107]], "relaxed_in": "r²SCAN+rVV10", "starting_structure": "a calculated one from the Open Quantum Materials Database"}, "values": {"host_band_gap_eV": 2.19, "stable_charges": [0, -1], "transition_levels": [{"charges": "0/-1", "above_valence_band_eV": 0.14, "below_conduction_band_eV": 2.05, "kind": "probably a shallow acceptor"}], "formation_energy_with_fermi_level_at_valence_band_top_eV": {"0": 1.54, "-1": 1.68}, "formation_energy_with_fermi_level_in_mid_gap_eV": 0.59, "growth_for_these_energies": {"favours_the_defect": "most", "chemical_potentials_from_elements_at_0_K_eV": {"Mg": -2.61, "Al": -1.78}, "in_equilibrium_with": ["the phases into which the crystal would decompose, in its place", "elemental Te", "solid Ag₂Te from our own calculations", "solid Al₂Se₃ (structure by analogy)", "solid AgAlSe₂ from the Materials Project", "solid MgAl₂Se₄ (structure by analogy)"]}, "unpaired_electrons": {"0": 1, "-1": 0}}, "ground_state": {"method": "r²SCAN+rVV10", "program": "our DFT code", "energy_above_hull_meV_per_atom": 29, "magnetic_order": "none"}, "notes_on_the_results": {"notes": ["Aligned by the mean electrostatic potential, HSE06's valence-band top lies 0.38 eV below r²SCAN+rVV10's, and its conduction-band bottom 0.15 eV above r²SCAN+rVV10's, whose gap is 1.66 eV with the supercell's settings. These values leave out spin–orbit coupling, which narrows the ground state's gap by 0.06 eV. Unless it is said below, a deep level stays put while those edges move, so its depth changes by that edge's shift.", "At a charge of 0 the hole has a wide orbital made of the band's own states, so that hole's energy is counted from the valence-band top, and moves with it from r²SCAN to HSE06.", "At a charge of −1, it has 3 Se at 2.52 Å and 1 Te at 2.72 Å, where Al had 3 Se at 2.40 Å and 1 Te at 2.60 Å. At a charge of 0, with one unpaired electron and 45% of the atoms' spin on three Te, three Se and two Ag, it has 3 Se at 2.53 Å and 1 Te at 2.75 Å, where Al had 3 Se at 2.40 Å and 1 Te at 2.60 Å.", "These energies put the crystal 29 meV per atom above its competing phases of other formulas, which is within the functional's error, so it is taken as level with them, which narrows the chemical potentials' range or fixes them.", "With the Fermi level at the valence-band top, the formation energy is 1.73 eV at a charge of +1. By these runs that charge is never stable, and in a larger cell the defect may not keep it.", "With the Fermi level less than 0.51 eV below the conduction-band bottom its energy is below zero, so it would form until it had pushed the Fermi level back.", "The level (0/−1) is probably shallow, since nearly all of its depth is the correction for the cell's size. Only the nearest neighbours are listed, so longer bonds may be left out."]}, "run_times": {"this_property": ["Our DFT code, r²SCAN single point, 2 runs (8 atoms): 8 s (50 k-points) and 30 s (200 k-points) on 4 vCPUs.", "Our DFT code, r²SCAN single point with band energies, 2 runs (8 atoms, 50 k-points): 9 s (bands at 5 k-points) and 18 s (bands at 106 k-points) on 4 vCPUs (AMD EPYC).", "Our DFT code, HSE06 single point with band energies (8 atoms, 50 k-points, bands at 3 k-points): 92 s on 16 vCPUs (AMD EPYC).", "Our DFT code, r²SCAN single point with band energies (8 atoms, 5×5×5 k-mesh, bands at 4 k-points): 18 s on 4 vCPUs (AMD EPYC).", "Our DFT code, r²SCAN DFPT Γ-point phonons, permittivity and Born charges with their ground state (8 atoms, 75 k-points, 7×7×7 k-mesh for the density and further k-points of its own for the field's response): 78 s on 16 vCPUs (AMD EPYC).", "pydefect, finite-size charge corrections, 8 runs: 3 to 4 s each on 4 vCPUs (AMD EPYC), summing to 25 s.", "Its runs, timed or not, include those on the perfect crystal, and any on an element, but not those behind its hull of competing phases."]}}